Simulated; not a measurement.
{"formula": "BaIrO2", "space_group": "Cmcm", "property": "electric field gradients and quadrupole couplings", "method": {"name": "r²SCAN", "program": "dft", "known_error": "These runs use the DFT code's usual PAW data, as the ground state did."}, "notes": ["The gradients are for atoms at rest. Vzz is the tensor's principal value of largest size. A coupling is the size of eQVzz/h, for the isotope's tabulated quadrupole moment Q (Stone, IAEA, INDC(NDS)-0833, 2021).", "Spin–orbit coupling is left out, which can move the gradients at and beside Ir. In our tests it moved some heavy elements' by next to nothing, and Bi's in Bi₂Se₃ by over half.", "The gradients are those of the magnetic state, whose order, uneven filling of the orbitals or slight distortion can give a site a gradient or an asymmetry that the structure's symmetry forbids. Where it makes a site's atoms differ, the largest is given. An NQR line leaves out the hyperfine field of that order, which would split it.", "The remaining notes are on the crystal's structure and ground state.", "Without a U, r²SCAN can turn an insulating oxide or halide with moments into a metal.", "r²SCAN can give a metal moments that are too large, or that the real one lacks, and can choose the wrong order."], "caution": "Some of these results are doubtful; see the notes after them.", "values": {"sites": {"Ba": {"Vzz_1e21_V_per_m2": -14.1, "asymmetry": 0.92, "isotope": "137Ba", "quadrupole_coupling_size_MHz": 80.7, "highest_NQR_line_MHz": 45.6}, "Ir": {"Vzz_1e21_V_per_m2": 10.4, "asymmetry": 0.72, "Vzz_axis": "at 86° to its shortest bond (to O)", "isotope": "191Ir", "quadrupole_coupling_size_MHz": 206, "highest_NQR_line_MHz": 111}, "O": {"Vzz_1e21_V_per_m2": -8.58, "asymmetry": 0.22, "isotope": "17O", "quadrupole_coupling_size_MHz": 5.31, "highest_NQR_line_MHz": 1.58}}}, "structure": {"cell": {"a": 5.687, "b": 9.411, "c": 5.165}, "sites": [["Ba", "4c", 0, 0.3473, 0.25], ["Ir", "4a", 0, 0, 0], ["O", "8g", 0.2291, 0.0921, 0.25]], "relaxed_in": "r²SCAN", "starting_structure": "a calculated one from the Alexandria database"}, "ground_state": {"method": "r²SCAN", "program": "dft", "energy_above_hull_meV_per_atom": 112, "magnetic_order": "antiferromagnetic", "kind_of_order_is_decided_in_this_method": false}, "notes_on_the_results": {"notes": ["At Ir, a coarser mesh of k-points changes the gradient by 19%.", "By Löwdin's projections in the DFT code, Ir's d orbitals hold 7.56 electrons, and dxy + dx²−y² − (dxz + dyz)/2 − dz² is −0.68, with z along the axis of Vzz. These counts move charge from anions to cations, so they compare only between sites with like neighbours, and to about 0.03 electron. A positive imbalance makes Vzz more positive, but uneven p orbitals, which aren't counted, often outweigh it.", "The gradient at Ir is less sure than the known error says.", "At Ba and O, a coarser mesh of k-points may change the gradient by up to a quarter, or by 0.04 × 10²¹ V/m² where it is small.", "Where the asymmetry is near 1, Vzz's sign and axis say little.", "The remaining notes are on the crystal's structure and ground state.", "The magnetic order is undecided, since the lowest states are too close to rank with confidence.", "Spin–orbit coupling takes the ground state's density of states at the Fermi level from 0.23 to 0.35 per eV per atom.", "Spin–orbit coupling takes the ground state's largest spin moment from 0.23 to 0.15 μB."]}, "run_times": {"this_property": ["r²SCAN single point with electric field gradients (32 atoms, 192 k-points, spin-polarised): 2.4 min on 16 vCPUs (Intel Xeon).", "r²SCAN single point with electric field gradients on a coarser k-mesh as a check (32 atoms, 96 k-points, spin-polarised): 51 s on 16 vCPUs (Intel Xeon).", "r²SCAN single point (32 atoms, 288 k-points, spin-polarised): 3.7 min on 16 vCPUs (AMD EPYC).", "Together these used 1.9 vCPU-hours."]}}